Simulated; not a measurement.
{"formula": "CaGa2I6", "space_group": "R3", "property": "spin–orbit splittings at the band edges", "method": {"name": "r²SCAN with spin–orbit coupling", "program": "dft", "known_error": "In our tests on 11 semiconductors with no atom heavier than tellurium, r²SCAN's split-off energies were typically 5% under the measured ones (in Carrier and Wei, arXiv:cond-mat/0403409), while its gaps are usually too narrow, and its spin splittings have had only one test against measurement (Sakano et al., arXiv:1205.3005)."}, "notes": ["The bands, and so the gap, were made self-consistent with spin–orbit coupling, with no atom moved.", "Coordinates of k are in the reciprocal axes of the conventional cell.", "The remaining notes are on the crystal's structure and ground state.", "The gap of a halide in r²SCAN+rVV10 is typically 25 to 35% too narrow, by our tests."], "structure": {"cell": {"a": 7.349, "c": 22.925}, "sites": [["Ca", "3a", 0, 0, 0], ["Ga", "3a", 0, 0, 0.281], ["Ga", "3a", 0, 0, 0.3847], ["I", "9b", 0.004, 0.3395, 0.7565], ["I", "9b", 0.0053, 0.6647, 0.5764]], "relaxed_in": "r²SCAN+rVV10", "starting_structure": "a calculated one from the Open Quantum Materials Database"}, "values": {"r²SCAN_gap_without_the_coupling_eV": 2.8, "r²SCAN_gap_with_the_coupling_eV": 2.7, "valence_top_at": "near k = (0.42, −0.4, 1.07)", "conduction_bottom_at": "near k = (0.33, 0.33, 0.5)", "valence_spin_splitting_meV": 43, "valence_spin_splitting_coefficient_α_eV_Å": 0.25, "conduction_spin_splitting_meV": 36}, "ground_state": {"method": "r²SCAN+rVV10", "program": "dft", "energy_above_hull_meV_per_atom": 0, "magnetic_order": "none"}, "notes_on_the_results": {"notes": ["Without the coupling, neither edge is a threefold level that lies clear of the other bands, so no split-off energy is given.", "Spins at the valence edge: the band's two branches lie 43 meV apart. The edge lies 0.092 Å⁻¹ from the zone-boundary point k = (0, 0.5, 1), where time reversal makes them meet, and 12 meV higher than the band there. Near that point they part by 2αk, with a linear coefficient α of 0.25 eV Å roughly along [1 2 0], 0.13 roughly along [3 0 −1], and next to nothing at right angles to both. The spins turn the opposite way to k as k goes round the point, in Dresselhaus's pattern. Their component along any one axis makes up at most 80% of their squared length, with each direction of k weighted by its splitting squared. The points that are equivalent to it, or nearly, have other axes, and over them all the share is 46%. Rashba's pattern makes up 4% of the spins' squared length, with the same weights.", "Spins at the conduction edge: the band's two branches lie 36 meV apart. The edge is a valley away from the k-points at which time reversal makes them meet, so it has no linear coefficient. Of such points the band comes nearest to the edge at the zone-boundary point k = (0, 0.5, 1), 166 meV higher, near which its branches part by 2αk, with α of 0.11 eV Å roughly along [3 −1 0], 0.06 roughly along [2 3 0], and next to nothing at right angles to both."]}, "run_times": {"this_property": ["r²SCAN single point, 2 runs (9 atoms): 6 s (25 k-points) and 31 s (100 k-points) on 4 vCPUs.", "r²SCAN single point with band energies, 3 runs (9 atoms, 25 k-points): from 9 s (bands at 15 k-points) to 86 s (bands at 67 k-points) on 4 vCPUs, summing to 1.9 min.", "r²SCAN+SOC single point with band energies (9 atoms, 25 k-points, with a search for the band edges over many further k-points): 21 s on 16 vCPUs (AMD EPYC).", "Together these used 16 vCPU-minutes."]}}